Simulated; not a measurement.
{"formula": "CsPd2F5", "space_group": "Imma", "property": "lattice thermal conductivity", "of": {"temperature_K": 600}, "method": {"name": "the phonons' Boltzmann equation with three-phonon, four-phonon and isotope scattering but none by spins, and wave-like tunnelling between branches, on forces from r²SCAN", "program": "The DFT code, phono3py 4.13 and FourPhonon 1.3, with our own scripts for the force constants", "known_error": "In our tests near 300 K, some in PBEsol, crystals that were too anharmonic for this method or had imaginary modes came out at 0.3 to 4 times the measured value."}, "notes": ["The forces are those of the antiferromagnetic state that was calculated, at 0 K. Heat that the spins carry is left out, and so is their scattering of phonons. That scattering would lower the lattice's part, above all where the spins are disordered. In our test at 300 K, MnF₂, MnO and MnTe, and NiO and Fe₂O₃ with a U, came out at 0.7 to 1.4 times their measured conductivities, but Cr₂O₃ at 3.4 times.", "An element's sites are numbered in the order in which the structure lists them.", "Wavevectors q are in the reciprocal axes of the conventional cell.", "The remaining notes are on the crystal's structure and ground state.", "r²SCAN can choose the wrong magnetic order, or give one to a crystal that really has none."], "caution": "Some of these results are doubtful; see the notes after them.", "values": {"conductivity_W_per_m_K": null}, "structure": {"cell": {"a": 6.47, "b": 7.925, "c": 10.732}, "sites": [["Cs", "4e", 0, 0.25, 0.6105], ["Pd", "4a", 0, 0, 0], ["Pd", "4c", 0.25, 0.25, 0.25], ["F", "4e", 0, 0.25, 0.9174], ["F", "16j", 0.2542, 0.0736, 0.1204]], "relaxed_in": "r²SCAN", "starting_structure": "a measured one from the Crystallography Open Database"}, "ground_state": {"method": "r²SCAN", "program": "dft", "energy_above_hull_meV_per_atom": 0, "magnetic_order": "antiferromagnetic"}, "notes_on_the_results": {"notes": ["The conductivity isn't settled, since in displacements as large as thermal motion's at 600 K the cubic forces are 33.0% of the harmonic ones, and we trust force constants of the lattice at rest only up to 30%. The fitted force constants give no imaginary phonon.", "Its phonons' widths are on average 14.1% of their frequencies, where we trust this perturbation theory only up to 8%. Without four-phonon scattering, whose calculated rates are unsure once they are so high, the mean width would be 7.1%. The solution itself came to 0.76 W/(m K), as a mean over directions. That and the figures below may be far off, and count as no values. In our tests, crystals that were too anharmonic mostly came out at 0.4 to 0.9 times their measured conductivities, but CuI at 4 times. The force constants were fitted to the forces in 86 randomly displaced supercells, with Born charges found by perturbation theory with PBEsol+U, on the crystal as relaxed in that, with a U of 3.5 eV on Pd.", "By direction, the solution came to 0.46 W/(m K) along a, 1.03 along b and 0.80 along c.", "The heat capacity is 2.33 MJ/(m³ K). In displacements as large as classical thermal motion's, the cubic forces are 33% of the harmonic ones. The strongest bonds set that figure, which says little of a loosely held atom. Over all the modes, most of which carry little heat, the phonons' widths are on average 14.1% of their frequencies, and would be 7.1% without four-phonon scattering. Four-phonon collisions make 33% of the scattering of those that carry the heat.", "Half of the heat is carried by phonons below 36 cm⁻¹, and nine tenths below 275, in a spectrum that reaches 558 and whose widest gap runs from 392 to 437. Half is carried by free paths of over 2.6 nm, in modes that hold 1.4% of the heat capacity. Half is carried by phonons that are faster than 1.6 km/s, and half by those that live longer than 1.7 ps. These medians follow whichever modes still carry the heat, so more scattering can raise them. Those figures are of the mean over directions. In the worst one, half of the heat is carried by modes that hold 0.40% of the heat capacity, and the carriers' velocities have a median component that way of 1.1 km/s, and their lifetimes a median of 2.9 ps. In the best, those are 1.3%, 1.4 km/s and 1.1 ps.", "By frequency, in steps of 50 cm⁻¹ from zero, the shares of the heat are 56, 13, 9, 5, 4, 5 and 3%, with 5% above 350. By branch, counted from the lowest at each wavevector, the first 6 carry 20, 20, 14, 1, 1 and 3%, and the other 42 together 40%.", "These are the 8 modes with the largest shares of the heat on this mesh of 490 wavevectors, each with its number of equivalent wavevectors, its frequency, speed and lifetime, and their joint share: branch 3 at q = (1/7, 1/7, 0), ×4, 32 cm⁻¹, 3.5 km/s, 3.9 ps, 2.4%; branch 1 at q = (1/7, 1/7, 0), ×4, 14 cm⁻¹, 1.8 km/s, 14 ps, 2.4%; branch 3 at q = (1/7, 0, 0), ×2, 20 cm⁻¹, 2.7 km/s, 7.9 ps, 1.9%; branch 2 at q = (0, 0, 1/5), ×2, 13 cm⁻¹, 1.9 km/s, 19 ps, 1.9%; branch 2 at q = (0, 1/7, 0), ×2, 12 cm⁻¹, 1.9 km/s, 19 ps, 1.8%; branch 2 at q = (1/7, 0, 1/5), ×4, 17 cm⁻¹, 1.8 km/s, 10 ps, 1.8%; branch 3 at q = (0, 1/7, 0), ×2, 25 cm⁻¹, 4.1 km/s, 4.2 ps, 1.7%; branch 1 at q = (0, 1/7, 1/5), ×4, 12 cm⁻¹, 1.6 km/s, 14 ps, 1.7%. The modes nearest Γ also stand for the longer waves that the mesh misses, so their shares, and those of the lowest frequencies, depend on the mesh. The four-phonon rates are sampled at random, so the lifetime and share of a mode that is scattered mostly that way can be far off.", "It would be 35% higher without four-phonon scattering, the same with one isotope of each element, and 1% lower by relaxation times, which treat every collision as resisting the flow. Tunnelling between modes gives 47% of it, or 0.36 W/(m K), which is left out of the shares of the heat above. Our own correction for the longest sound waves, which phono3py's mesh samples poorly, gives 6% of the conductivity. In grains of 100 nm, whose walls scatter every phonon, it is 0.73 W/(m K), or 96% as much. That includes 0.36 W/(m K) of tunnelling, which was calculated again with the walls' scattering added to the modes' widths. Of the heat in those grains, tunnelling aside, half is carried below 42 cm⁻¹ and nine tenths below 281, and the lowest three branches carry 51%. With tunnelling, the conductivity within such a grain is 0.43 W/(m K) along a, 0.99 along b and 0.76 along c. Tunnelling isn't calculated again for the mean values without four-phonon scattering and with one isotope of each element, but is held at 0.36 W/(m K).", "By the fitted force constants, the lowest optical mode at Γ is 44 cm⁻¹, moving the atoms mostly along c, with 69% of its kinetic energy on Cs and 23% on Pd (13% on Pd1); and the lowest mode of the waves that double the cell, at the zone-boundary point q = (0, 0, 1), is 20 cm⁻¹, with 40% of its kinetic energy on F (34% on F2), 34% on Cs and 27% on Pd (27% on Pd1). Under 40 cm⁻¹ the fit can be off by tens of cm⁻¹, and can hide a weak instability. A mode can be low because its atoms are heavy, so these shares needn't show which atom is held most loosely.", "At 600 K its phonons are strongly damped. Heat then also shifts their frequencies, which is left out, and can change the value by a third or more.", "A separate calculation of its harmonic spectrum, by frozen waves, found no imaginary mode at its own wavevectors.", "The remaining notes are on the crystal's structure and ground state.", "Without a U, the gap in r²SCAN of a compound with moments on an open d shell can be several times too narrow."]}, "run_times": {"this_property": ["Drawing of randomly displaced supercells: 2 s on 4 vCPUs (AMD EPYC).", "r²SCAN single point, 90 runs (spin-polarised): from 12 s (48 atoms, 9 k-points) to 74 s (80 atoms, 12 k-points) on 16 vCPUs, summing to 48 min.", "PBEsol+U single point, 4 runs (16 atoms, spin-polarised): from 10 s (3×3×3 k-mesh, light settings) to 15 s (45 k-points) on 4 vCPUs, summing to 50 s.", "PBEsol+U single point (16 atoms, 144 k-points, spin-polarised): 17 s on 16 vCPUs (AMD EPYC).", "PBEsol+U search for the lowest filling of the orbitals, 2 runs (16 atoms, 16 k-points, spin-polarised, light settings): 9 to 11 s each on 4 vCPUs (AMD EPYC).", "PBEsol+U relaxation (16 atoms, 45 k-points, spin-polarised, 5 steps): 14 s on 16 vCPUs (AMD EPYC).", "PBEsol+U single point with band energies, 3 runs (16 atoms, 144 k-points, spin-polarised): from 17 s (bands at 42 k-points) to 20 s (bands at 30 k-points) on 16 vCPUs (AMD EPYC), summing to 55 s.", "PBEsol+U DFPT permittivity and Born charges with their ground state (16 atoms, 72 k-points, further k-points of its own for the field's response, spin-polarised): 49 s on 16 vCPUs (AMD EPYC).", "phono3py and FourPhonon, phonon Boltzmann transport with three-phonon scattering and randomly sampled four-phonon processes, after a fit of force constants to given forces (16 atoms, 490 three-phonon q-points): 5.5 min on 16 vCPUs (AMD EPYC).", "Together these used 15 vCPU-hours."]}}